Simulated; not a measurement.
{"formula": "Li4Ce3Ge4", "space_group": "Immm", "property": "a calculation that gave no result", "of": {"calculation": "magnetocrystalline anisotropy", "settings": {"functional": "r2SCAN", "self-consistent": false}}, "method": {"name": "magnetocrystalline anisotropy, for the crystal as relaxed in r²SCAN", "program": "dft"}, "notes": ["The remaining notes are on the crystal's structure and ground state.", "r²SCAN leaves the 4f electron of trivalent Ce at the Fermi level, which can make an insulator a metal. A partly filled 4f shell has several states in r²SCAN, and a calculation can end in one that is up to 0.1 eV per atom above the lowest.", "r²SCAN can give a metal moments that are too large, or that the real one lacks, and can choose the wrong order."], "caution": "The crystal's structure or ground state is in some doubt; see the notes after the results.", "structure": {"cell": {"a": 4.458, "b": 6.872, "c": 14.715}, "sites": [["Li", "8l", 0, 0.3102, 0.3291], ["Ce", "2a", 0, 0, 0], ["Ce", "4j", 0.5, 0, 0.3672], ["Ge", "4h", 0, 0.1831, 0.5], ["Ge", "4i", 0, 0, 0.213]], "relaxed_in": "r²SCAN", "starting_structure": "a measured one from the Crystallography Open Database"}, "ground_state": {"method": "r²SCAN", "program": "dft", "energy_above_hull_meV_per_atom": 0, "magnetic_order": "antiferromagnetic", "kind_of_order_is_decided_in_this_method": false}, "notes_on_the_results": {"notes": ["The anisotropy is not settled, since the spins' response to spin–orbit coupling could not be solved.", "The remaining notes are on the crystal's structure and ground state.", "The magnetic order is undecided, since the lowest states are too close to rank with confidence.", "The magnetic order is in doubt, since the runs that ranked the orders may have filled the orbitals differently.", "In its magnetic order, a distortion shifts atoms by up to 0.02 Å, which is averaged out in the structure that is given."]}, "run_times": {"this_calculation": ["r²SCAN single point with force-theorem magnetic anisotropy, with its SCF unconverged (22 atoms, 5×5×5 k-mesh, spin-polarised): 2.5 h on 16 vCPUs (AMD EPYC).", "r²SCAN single point with force-theorem magnetic anisotropy, stopped by an error (22 atoms, 5×5×5 k-mesh, spin-polarised): 24 min on 32 vCPUs (AMD EPYC).", "Together these used 53 vCPU-hours."]}}